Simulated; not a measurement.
{"film": "amorphous In–Ga oxide (In:Ga = 2:1)", "defect": "one H in an oxygen vacancy", "method": "Plane-wave PAW DFT in VASP 6.6.1, with the potentials In_d, Ga_d_GW, Zn, O and H, at 450 eV, in a periodic amorphous cell of about 72 metal atoms, made self-consistent at the one k-point (¼, ¼, ¼). Each run begins with a rough one in PBEsol, which in a charged cell gives a BRMIX warning, as it starts from neutral atoms. Every run is a single point at a structure that r²SCAN relaxed in our DFT code, in a cell that a learned potential had quenched. A defect's structure is a minimum from a search about one site. It needn't be the lowest there, nor its charge the stable one. The cell has one defect for about 100 O, and a uniform background cancels any charge. Its O are matched to the perfect film's by the least movement, which also names any vacant site, and a distance from the defect is from the nearest of that site and its H. r²SCAN and LAK are meta-GGAs, and HSE06 is a screened hybrid. A shift is a core electron's binding energy, as XPS sees it, less its element's mean in the perfect cell. An initial-state shift has no hole, and is that of the depth of r²SCAN's 1s level, for the metals too. A shift with the hole comes from the cost in total energy of taking an electron from one atom's O 1s, In 3d, Ga 2p or Zn 2p shell and out of the cell, while the valence electrons relax, without spin, and the atoms and the other core electrons are held. That cost less the 1s level's depth is set against its mean over eight O, or two atoms of that metal, drawn at random from the perfect cell, and the difference is added to the initial-state shift. A defect's cell is aligned with the perfect one on the levels of the half of the atoms that lie furthest from the defect. The atoms described are any hydroxyl's O, the nearest metal to any H on metal and, where electrons are trapped, the nearby metal or pair of metals whose spheres gain most s electrons in r²SCAN. Beside an H, those must also match the metals that hold the electrons in our DFT code. If that leaves no O or no metal, the most changed one is added, which is that within 4 Å whose 1s level the defect moves most, up or down. In, Ga and Zn count as bonded to O within 2.65, 2.35 and 2.5 Å, and to H within 2.45, 2.2 and 2.25, and H to O within 1.3.", "film's_making": "The film is modelled by 8 cubic, periodic and stoichiometric cells of 180 atoms, with no surface and no hydrogen of their own. A learned potential cooled each from a melt, at 10 K/ps from 1,900 to 700 K, at no pressure. r²SCAN relaxed the cells to zero pressure, though a cube keeps a shear stress of about 1 GPa, and aged them: it put a vacancy (neutral, and +2) or a proton at each O, or a hydride beside each metal atom, relaxed, undid that and relaxed again, and kept any form that was over 0.04 eV lower with no O–O or metal–metal bond. A wider search can still find lower ones. A sputtered or ALD film isn't made so, and its structure may differ.", "known_errors": "An initial-state shift can have the wrong sign beside a defect: in our first 450 or so defects, r²SCAN's hole added 0.4 to 1.0 eV at a hydroxyl, and took 0.3 to 1.0 eV from a metal with trapped electrons, 0.2 ± 0.1 from a hydride's metal and 0.1 ± 0.2 from an O beside a vacancy. Beside a charged defect that was alone, with no free carriers, the shifts would be roughly 0.2 eV higher for each positive charge and lower for each negative one, which can be 100% of them, and that isn't added. The few drawn atoms leave the zero of the shifts with a hole unsure by about 0.04 eV, or 8% of a shift of 0.5 eV. In five defects' cells, a cutoff of 600 eV or four k-points moved r²SCAN's shifts by at most 0.01 eV, or 2% of their mean size. Between gases, such shifts were within about 5% of those of PySCF with all electrons, though each metal had only two or three gases. No larger cell was tried, and no second code has repeated a film.", "lab_check": "Against hydroxyls' measured O 1s shifts in eight crystalline hydroxides and oxyhydroxides, r²SCAN's were 14% (0.16 eV) off on average, mostly too small, which passes our bar of 25%. LAK's and HSE06's were 12% off. In amorphous InGaZnO₄, ZnGa₂O₄ and ZnAl₂O₄, seven separations of O 1s from a metal's line, less the same in that metal's own oxide, were 92% (0.23 eV) off in r²SCAN, which misses that bar, though the sources themselves scatter by 0.1 to 0.3 eV. The shifts of metal–metal bonds in GaSe and InSe had the right sign and were 33% too small, but are too few for a test. No shift at a vacancy or a hydride was checked.", "series": "XPS shifts: single H atoms in oxygen vacancies in amorphous In–Ga oxide (In:Ga = 2:1)", "cell": {"name": "cell 2, site 101", "atoms_with_no_defect": "In48 Ga24 O108", "side_Å": 13.15, "film's_density_g/cm³": 6.44}, "charge": "−1", "hydrogen_is": "H on metal", "metals_about_the_vacant_site_in_the_perfect_film": "In2Ga", "atoms_within_4_Å_of_the_defect_or_described_below,_by_their_numbers_in_this_cell,_xyz_in_Å": "the vacant site: 1.40 -2.11 -0.32; H 179: 0.00 0.00 0.00; In 35: 1.32 -1.39 0.89; In 40: 0.15 0.72 -1.71; In 6: 2.59 -3.57 -0.39; O 151: 0.77 -1.38 -2.16; Ga 69: -0.59 -2.14 -1.15; O 120: 2.01 0.64 1.28; O 145: -0.87 -2.36 0.72; O 111: -1.83 -0.98 -1.79; O 162: 1.74 -4.10 -2.33; In 37: 1.05 2.48 0.98; O 118: 0.48 2.72 -0.96; O 130: -1.33 -0.11 2.76; O 178: 4.11 -2.99 1.06; O 99: -1.97 1.80 -1.73; O 91: 3.73 -1.87 -2.48; Ga 58: -2.07 1.37 2.07; O 129: -3.16 0.45 0.76; O 173: 4.14 -0.29 -0.01; O 157: -1.02 2.78 1.51; O 77: 1.17 -1.43 2.98; O 174: 2.34 0.87 -2.26; In 44: 2.07 -2.20 -3.65; Ga 64: 3.78 -0.13 -1.82; O 108: -1.10 -3.60 -2.15; O 155: 1.87 -5.53 0.25; In 33: -2.75 -1.47 1.65; In 2: -3.43 0.37 -1.38; Ga 62: -0.95 -3.85 2.03; O 88: -0.87 -5.13 0.70; O 87: 4.15 -4.67 -1.51; In 13: -1.44 3.62 -0.65; O 135: -0.07 1.29 -3.73", "about_this_form": ["Its H is bonded as at charge +1, and metals nearby trap the two further electrons. Except in Ga-rich films with no In, such forms nearly always lie over their site's form at +1 in HSE06, even with the Fermi level at the conduction edge."], "atoms": [{"line": "O 1s of atom 145", "is": "the most changed O within 4 Å", "neighbours_(and_how_many_O_each_metal_has)": "Ga at 1.91 Å (4 O), Ga at 1.98 Å (5 O), In at 2.27 Å (6 O), In at 2.40 Å (3 O)", "from_the_defect_Å": 2.51, "in_the_perfect_film": "Ga at 1.86 Å (5 O), In at 2.11 Å (6 O), In at 2.14 Å (6 O)", "moved_from_there_Å": 0.42, "initial-state_shift_in_r²SCAN_eV": 0.47, "of_which_the_change_from_the_perfect_film_eV": 1.1, "shift_with_the_hole_eV": {"r²SCAN": 0.3, "LAK": 0.28, "HSE06": 0.29}}, {"line": "In 3d of atom 40", "is": "the nearest metal to an H on metal", "neighbours": "O at 2.11, 2.17, 2.23, 2.26, 2.38 and 2.61 Å; H at 1.86 Å; nearest metal Ga at 3.00 Å", "from_the_defect_Å": 1.86, "in_the_perfect_film": "O at 2.05, 2.08, 2.10, 2.14, 2.37 and 2.59 Å; nearest metal Ga at 3.01 Å", "moved_from_there_Å": 0.3, "initial-state_shift_in_r²SCAN_eV": -0.24, "of_which_the_change_from_the_perfect_film_eV": 0.05, "shift_with_the_hole_eV": {"r²SCAN": -0.42, "LAK": -0.42, "HSE06": -0.46}}, {"line": "In 3d of atom 35", "is": "a metal with a share of the trapped electrons", "neighbours": "O at 2.10, 2.18 and 2.40 Å; H at 2.11 Å; nearest metal In at 2.82 Å", "from_the_defect_Å": 1.4, "in_the_perfect_film": "O at 2.08, 2.11, 2.14, 2.17, 2.18 and 2.30 Å; nearest metal Ga at 2.85 Å", "moved_from_there_Å": 1.08, "s_electrons_gained_in_r²SCAN": 0.18, "initial-state_shift_in_r²SCAN_eV": 0.51, "of_which_the_change_from_the_perfect_film_eV": 1.09, "shift_with_the_hole_eV": {"r²SCAN": -0.17, "LAK": -0.18, "HSE06": -0.17}}, {"line": "In 3d of atom 6", "is": "a metal with a share of the trapped electrons", "neighbours": "O at 2.18, 2.18, 2.18 and 2.21 Å; nearest metal In at 2.82 Å", "from_the_defect_Å": 1.88, "in_the_perfect_film": "O at 2.03, 2.10, 2.14, 2.16 and 2.16 Å; nearest metal Ga at 3.11 Å", "moved_from_there_Å": 0.18, "s_electrons_gained_in_r²SCAN": 0.1, "initial-state_shift_in_r²SCAN_eV": 0.27, "of_which_the_change_from_the_perfect_film_eV": 0.59, "shift_with_the_hole_eV": {"r²SCAN": -0.23, "LAK": -0.26, "HSE06": -0.25}}], "other_atoms_within_4_Å": {"columns": "the atom (and its neighbours), its distance from the defect in Å, its initial-state shift in r²SCAN, and the change in that from the perfect film, in eV", "rows": ["O 151 (In2Ga, was In2Ga2) 2.08 -0.61 -0.10", "Ga 69 (4 O) 2.15 -0.03 0.32", "O 120 (In3Ga) 2.47 0.29 0.19", "O 111 (In3Ga, was In2Ga) 2.74 -0.76 -0.62", "O 162 (In2Ga2, was InGa2) 2.85 -0.30 0.27", "In 37 (5 O) 2.87 -0.09 0.19", "O 118 (In3) 2.92 -0.60 -0.20", "O 130 (In2Ga, was In3Ga) 3.06 -0.33 -0.56", "O 178 (In2Ga) 3.17 -0.51 -0.15", "O 99 (In4) 3.18 -0.54 -0.35", "O 91 (In2Ga) 3.19 0.29 -0.03", "Ga 58 (4 O) 3.23 -0.11 -0.09", "O 129 (In3Ga) 3.28 0.13 -0.11", "O 173 (InGa2) 3.30 0.04 -0.03", "O 157 (In3Ga) 3.32 0.46 0.27", "O 77 (In4) 3.37 -0.20 0.02", "O 174 (In2Ga) 3.37 -0.30 -0.16", "In 44 (5 O, was 6 O) 3.40 -0.08 -0.10", "Ga 64 (4 O) 3.44 -0.17 -0.01", "O 108 (In2Ga2) 3.44 0.26 -0.07", "O 155 (In2Ga) 3.49 0.17 0.11", "In 33 (6 O) 3.53 -0.28 0.05", "In 2 (5 O, was 4 O) 3.71 -0.32 -0.46", "Ga 62 (5 O) 3.75 0.36 0.53", "O 88 (InGa2, was InGa3) 3.92 0.09 0.22", "O 87 (In3Ga) 3.94 0.41 -0.04", "In 13 (6 O) 3.95 -0.43 -0.04", "O 135 (In2Ga, was In3Ga) 3.95 0.17 0.11"]}, "initial-state_shifts_in_r²SCAN_of_the_cell's_107_O": {"mean_change_from_the_perfect_film_of_the_20_within_4_Å_eV": -0.01, "greatest_eV": {"here": 0.81, "at_the_same_sites_in_the_perfect_film": 0.73}, "number_over_+0.8_eV": {"here": 1, "at_the_same_sites_in_the_perfect_film": 0}}, "rough_addition_to_the_shifts_beside_the_defect_if_it_were_alone,_with_no_background_or_free_carriers,_as_a_point_charge_in_the_film's_calculated_static_permittivity_eV": -0.17, "mean_seconds_for_one_hole_on_16_vCPUs,_with_the_last_two_starting_from_r²SCAN's_orbitals": {"the start in PBEsol": 224, "r²SCAN": 352, "LAK": 485, "HSE06": 2200}, "run_times": ["r²SCAN ground state, with core levels and field gradients, in VASP, 2 runs (180 atoms): 479 to 943 s each on 16 vCPUs (AMD EPYC, Intel Xeon).", "single points with a core hole in r²SCAN, then LAK, then HSE06, in VASP, 4 runs (180 atoms): 2,278 to 4,386 s each on 16 vCPUs (AMD EPYC, Intel Xeon).", "LAK ground state, with core levels and field gradients, in VASP (180 atoms): 746 s on 16 vCPUs (Intel Xeon).", "HSE06 ground state, with core levels and field gradients, in VASP (180 atoms): 3,480 s on 16 vCPUs (AMD EPYC)."]}